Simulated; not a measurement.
{"material": "amorphous Ti₇₁Bi₂₉ oxide", "nominal_atomic_percent": {"Bi": 10.16, "O": 64.97, "Ti": 24.87}, "how_its_cells_were_made": "The learned potential PET-MAD-S 1.6 cooled 6 melts of about 99 atoms (starting temperature 3500 to 4200 K) at 77 to 92 K/ps, with its pressure corrected to DFT's, to 45% of their starting temperature, and then to 300 K in a few ps. VASP, in r²SCAN+rVV10 without spin, then relaxed each glass's atoms and volume at 0 K. Springs kept the hot anions from pairing. So fast a quench leaves more disorder than a real glass has, and the composition may really crystallise or unmix.", "cells": 6, "density": {"method": "The volume that VASP's r²SCAN+rVV10 gave after the learned potential's quench.", "known_error": "It was 4% from the measured density (root mean square) in 45 oxide glasses and dense films.", "g_per_cm3": 5.65}, "thermal_conductivity": {"method": "Calculated by the harmonic theory of Allen and Feldman, in r²SCAN+rVV10 without spin, by our plane-wave PAW DFT code. That relaxed each cell's atoms again at its volume, to 0.003 eV/Å, and found its force constants by perturbation theory, at 500 eV and Γ. They were interpolated to 4×4×4 wavevectors, with the long-ranged forces of the Born charges. A mode's diffusivity sums its couplings to the others by the heat flux, and we gave that sum's delta function a Gaussian's standard deviation of 1.1 to 1.2 meV, which is four spacings of the lower half of the modes. The modes have Bose–Einstein statistics, and the structure is frozen at every temperature. Anharmonicity, the long free paths of sound waves, any electrons' heat and a film's interfaces are left out.", "known_error": "It usually reads low, and it failed its check on films. For about 55 bulk oxide glasses at room temperature, it gave a median 0.8 of the measured value, and 0.65 to 1.1 for eight in ten. About a quarter of those were measured as diffusivities, which we multiplied by our own heat capacities. For 19 oxide and nitride films the median was 0.8 too, but that range was 0.5 to 1.6, and it predicted the changes between one laboratory's films no better than assuming none. In–Zn and In–Ga–Zn oxides read 0.45 to 0.75, and no oxide of Hf or Zr could be checked. Other temperatures are nearly unchecked, and the cold values can be much lower still, as Si₃N₄'s was at 100 K.", "numerical_tests": "In tests on three to fourteen oxide cells each, other k-points, a higher cutoff or HSE06 moved the value at 300 K by under 2%. Twice the atoms moved Al₂O₃'s by 2%, and SiO₂'s by −1 ± 8%. VASP's force constants, with our own sum, agreed within 3% in two cells.", "at_300_k_w_per_m_k": 0.897, "its_standard_error_over_the_cells": 0.02, "by_cell_at_300_k_w_per_m_k": {"1": 0.894, "2": 0.927, "3": 0.872, "4": 0.829, "5": 0.926, "6": 0.934}, "thermal_diffusivity_at_300_k_mm2_per_s": 0.365, "by_temperature_w_per_m_k": {"100 K": 0.393, "150 K": 0.582, "200 K": 0.724, "250 K": 0.825, "300 K": 0.897, "400 K": 0.987, "500 K": 1.04, "600 K": 1.07}}, "minimum_thermal_conductivity": {"method": "Cahill and Pohl's formula, for comparison, with the speeds of sound from Voigt's averages of VASP's r²SCAN+rVV10 elastic constants. For those a learned potential proposed how the ions follow a strain.", "known_error": "For about 75 oxides and nitrides, the value at 300 K was a median 1.0 times the measured one, and 0.7 to 1.6 for eight in ten. Such cells' Young's moduli average about a fifth under the measured ones, so the speeds are probably a tenth low.", "longitudinal_and_transverse_speeds_km_per_s": [4.77, 2.52], "at_300_k_w_per_m_k": 0.9, "at_high_temperature_w_per_m_k": 1.0}, "thermodynamics": {"method": "Our harmonic sums over the same r²SCAN+rVV10 modes of our DFT code, at constant volume.", "known_error": "They weren't checked against measurements. They leave out anharmonicity, expansion, the glass transition and the configurational entropy.", "heat_capacity_j_per_g_k": {"100 K": 0.18, "150 K": 0.271, "200 K": 0.343, "250 K": 0.396, "300 K": 0.435, "400 K": 0.485, "500 K": 0.513, "600 K": 0.53}, "vibrational_entropy_at_300_k_j_per_k_and_mole_of_atoms": 20.3, "zero_point_energy_mev_per_atom": 67.8}, "vibrations": {"method": "Our sums over the same harmonic r²SCAN+rVV10 modes and Allen–Feldman diffusivities of our DFT code, with the cells pooled. A participation ratio is 1 where all atoms share a mode's energy equally.", "known_error": "They weren't checked against measurements. In four cells of various glasses, VASP's wavenumbers agreed within about 5 cm⁻¹ (root mean square). So small a cell describes the lowest band poorly, and overstates a localised mode's participation ratio.", "columns": ["per cent of the modes", "their mean diffusivity in mm²/s", "per cent of the conductivity at 300 K", "their mean participation ratio at Γ", "per cent of the infrared intensity at Γ, by the Born charges of every cell"], "by_wavenumber_per_cm": {"0 to 50": [2.7, 0.559, 5.4, 0.1, 0.2], "50 to 100": [8.4, 0.318, 9.5, 0.14, 1.6], "100 to 150": [7.4, 0.385, 10.0, 0.38, 3.2], "150 to 200": [8.1, 0.403, 11.2, 0.44, 4.7], "200 to 250": [8.8, 0.402, 11.6, 0.44, 6.3], "250 to 300": [8.5, 0.395, 10.5, 0.45, 9.5], "300 to 350": [8.0, 0.391, 9.3, 0.44, 9.9], "350 to 400": [7.5, 0.372, 7.8, 0.42, 10.1], "400 to 450": [7.3, 0.338, 6.4, 0.4, 9.0], "450 to 500": [6.9, 0.308, 5.1, 0.38, 10.7], "500 to 550": [5.5, 0.302, 3.6, 0.34, 8.7], "550 to 600": [5.0, 0.3, 3.0, 0.32, 8.8], "600 to 650": [4.1, 0.287, 2.1, 0.31, 6.6], "650 to 700": [3.0, 0.309, 1.5, 0.29, 3.2], "700 to 750": [2.7, 0.295, 1.2, 0.27, 2.8], "750 to 800": [2.7, 0.327, 1.1, 0.24, 2.1], "800 to 850": [2.3, 0.243, 0.6, 0.17, 1.6], "850 to 900": [0.9, 0.159, 0.1, 0.08, 0.8], "900 to 950": [0.2, 0.051, 0.0, 0.04, 0.3]}}, "dielectric_response": {"method": "Perturbation theory in r²SCAN+rVV10 by our DFT code, on a shifted 2×2×2 mesh, with the ions' part from the harmonic modes at Γ. One soft mode can dominate that part in a cell, so these are medians over every cell.", "known_error": "These weren't themselves checked against measurements. In 356 oxide cells both constants were a median 2% above those of a method in VASP, whose static constant erred by about 25% against measured oxides. That one was 1.6 to 1.8 times too high for five of nine films with much La or Zr, and only 0.4 to 0.6 of the four highest measured constants, those of Nb₂O₅, SrTa₂O₆, LaLuO₃ and a bismuth borate.", "electronic_dielectric_constant": 5.55, "static_dielectric_constant": 35.1, "mean_born_charges_e": {"Bi": 4.61, "O": -2.7, "Ti": 5.16}}, "run_times": ["r²SCAN+rVV10 relaxation, perturbation theory with a field and Allen–Feldman sums in our DFT code, 6 runs (97 to 100 atoms): 590 to 722 s each on 16 vCPUs (AMD EPYC)."]}